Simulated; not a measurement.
{"formula": "Sc5Te4", "space_group": "I4/m", "property": "plasma frequency and Fermi velocity", "method": {"name": "r²SCAN+rVV10", "program": "The DFT code and BoltzTraP2 26.3.1", "known_error": "In our tests on 28 metals, its plasma frequencies missed the measured ones by 13% in the median and were mostly too high, most of all in the magnets Fe and FeSn, at 1.7 and 2.6 times the measured."}, "notes": ["BoltzTraP2 interpolated the bands from 353 irreducible k-points. The sums over the Fermi surface are at 300 K, without spin–orbit coupling. The plasma frequency is Drude's, unscreened. All electrons are taken to have one mean free path λ, which isn't calculated. Correlations that make electrons heavier are left out.", "These are the figures of the magnetic order that is given, and can change much with that order.", "The remaining notes are on the crystal's structure and ground state.", "r²SCAN+rVV10 can give a metal moments that are too large, or that the real one lacks, and can choose the wrong order."], "caution": "The crystal's structure or ground state is in some doubt; see the notes after the results.", "structure": {"cell": {"a": 10.86, "c": 4.074}, "sites": [["Sc", "2a", 0, 0, 0], ["Sc", "8h", 0.307, 0.3757, 0], ["Te", "8h", 0.0601, 0.2707, 0]], "relaxed_in": "r²SCAN+rVV10", "starting_structure": "a calculated one from the Alexandria database"}, "values": {"plasma_frequency_eV": 1.78, "rms_fermi_velocity_1e5_m_per_s": 2.22, "resistivity_times_mean_free_path_1e-16_ohm_m2": 36.9, "lowest_plasma_frequency_eV": 1.74, "highest_plasma_frequency_eV": 1.86, "resistivity_times_mean_free_path_along_best_axis_1e-16_ohm_m2": 31.6, "resistivity_times_mean_free_path_along_worst_axis_1e-16_ohm_m2": 40.2, "spin_polarisation_of_current_percent": 47}, "ground_state": {"method": "r²SCAN+rVV10", "program": "dft", "energy_above_hull_meV_per_atom": 68, "magnetic_order": "ferromagnetic", "kind_of_order_is_decided_in_this_method": false}, "notes_on_the_results": {"notes": ["The plasma frequency is 1.74 eV in the ab plane and 1.86 along c, with a root mean square of 1.78.", "The resistivity times λ is 40.2 × 10⁻¹⁶ Ω m² in the ab plane and 31.6 along c, with a harmonic mean of 36.9.", "The mean plasma frequency is 1.52 eV for the majority spin and 0.91 eV for the minority spin, which add in squares. In these sums the two spins have 0.43 and 0.23 states per eV and atom, with root-mean-square velocities of 2.36 and 1.93 × 10⁵ m/s. With one relaxation time, the current's spin polarisation is 47%, in favour of the majority spin.", "The remaining notes are on the crystal's structure and ground state.", "The magnetic order is undecided, since the lowest states are too close to rank with confidence."]}, "run_times": {"this_property": ["r²SCAN+rVV10 single point with band energies, 5 runs (9 atoms, 768 k-points, spin-polarised): from 27 s (bands at 53 k-points) to 50 s (bands at 320 k-points) on 16 vCPUs (AMD EPYC), summing to 3.2 min.", "BoltzTraP2, band interpolation and Boltzmann transport, 3 runs (9 atoms): from 4 s (11 bands, 53 irreducible k-points) to 5 s (12 bands, 353 irreducible k-points) on 4 vCPUs (AMD EPYC), summing to 13 s.", "Together these used 52 vCPU-minutes."]}}